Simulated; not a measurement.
{"material": "Nb₃Pb on CdZnTe₂(001)", "family": "metallic compounds on III–V and II–VI semiconductors", "design": {"semiconductor": "CdZnTe2", "face": "(001)", "contact": "Nb3Pb"}, "name": "Nb₃Pb on CdZnTe₂(001)", "semiconductor": "CdZnTe2", "semiconductor_face": "(001)", "contact": "Nb3Pb", "contact_structure": "relaxed from COD 1523834", "contact_space_group": "Pm-3n", "spin": "none, so any magnetic order is left out", "terminating_element": null, "segregated_element": null, "method": "Periodic cells of alternating semiconductor and contact, each with two interfaces and its own orientation of the contact, which takes the strain. The learned potential PET-MAD chose each cell's endings and arrangement. Our DFT code then relaxed all but the semiconductor's middle in r²SCAN (PAW, 480 eV). A barrier joins r²SCAN's Fermi level to the bulk's HSE06 band edges through the electrostatic potential in that middle, with spin–orbit coupling in the valence edge. It and the interface energy are means of the cell's two interfaces. The interface energy is against the bulk semiconductor and the strained contact, whose strain energy is the learned potential's, at the chemical potentials given, which are in the middle of any range that is left free, and against the pure element for any added atoms. That with no reservoir has each cell at the potentials that favour it least, of those that the two crystals allow with the difference between the two mixed elements held as given. A relaxation has settled once its forces are under 0.12 eV/Å and the next step promises under 0.03 eV, or once they are under 0.35 eV/Å and two steps have gained under 0.03 eV.", "check_against_measurements": {"summary": "This method failed its comparison with measurements on such contacts. Against 47 published barriers of cleanly laid contacts on III–V crystals, nearly all pure metals and two on an antimony-covered face, it was 0.30 eV off (root mean square), and 0.19 eV too low on average. The difference between two contacts on one crystal was 0.22 eV off, which is worse than the 0.17 eV of predicting none, though the difference between two semiconductors under one metal did beat that. These compounds, the ordered alloys and interface energies are unchecked. So these values are this method's, and aren't known to be a real contact's.", "properties": {}}, "notes": ["with one cell, the barrier is that of the arrangement found, and another search could give a different one", "every interface is clean and at 0 K; the search lets the outer 3 to 4 Å of each crystal mix, which for a reactive metal can take up most or all of the contact, as that may be only 11 Å thick", "the search is short and can miss the lowest arrangement, and the barriers have no image lowering or band bending", "the k-mesh is shifted to leave out the zone's centre, so states at a band's very edge aren't sampled; a negative barrier means that the Fermi level lies in the band, and its size is rough", "VASP supplied the band edges' small steps from the k-mesh to the true extrema, and the spin–orbit shift", "the two mixed elements' chemical potentials differ as the energies of formation of CdTe and ZnTe do, or as nearly as the contact allows", "CdZnTe₂ is an ordered crystal, which stands for the alloy with equal parts", "a parent compound's calculated gap is 0.2 to 0.4 eV too narrow, so this crystal's is probably narrower than the real alloy's", "the comparison with measurements above has no II–VI crystal; in a separate one, electron barriers on ZnS, ZnTe and CdTe were nearly 0.4 eV too low"], "caution": "Some of these results are doubtful; see the notes after them.", "electron_barrier_eV": 0.65, "hole_barrier_eV": 0.82, "hse06_band_gap_eV": 1.48, "interface_energy_J_per_m2": 0.5, "interface_energy_with_no_reservoir_J_per_m2": 0.73, "values_are": "means over the cells", "cells_without_a_result": 0, "barrier_standard_error_eV": 0.21, "barrier_standard_error_is": "from the difference between a cell's two interfaces", "chemical_potentials_against_the_elements_eV": {"Cd": -0.56, "Zn": -0.56, "Te": -0.56, "Nb": 0.03, "Pb": 0.03}, "cells": [{"contact_face": "(110)", "contact_strains_percent": [2.2, -3.6], "area_angstrom2": 119.8, "formula": "Cd24Nb71Pb19Te54Zn24", "electron_barrier_eV": 0.65, "hole_barrier_eV": 0.82, "interface_energy_J_per_m2": 0.5, "rough_electron_barriers_at_the_semiconductors_upper_and_lower_faces_from_the_field_in_its_middle_eV": [0.87, 0.44], "k_mesh": [4, 2, 1], "largest_force_eV_per_angstrom": 0.091, "relaxation_settled": true, "thickest_mixed_layer_angstrom": 0.0, "contact_atoms": 90, "contact_atoms_over_3.6_angstrom_from_the_semiconductors": 54, "structure_from_the_learned_potential": {"lattice_angstrom": [[8.936, 0.0, 0.0], [0.0, 13.403, 0.0], [-2.376, -2.377, 41.308]], "species": ["Pb", "Pb", "Pb", "Pb", "Pb", "Pb", "Nb", "Nb", "Nb", "Nb", "Nb", "Nb", "Nb", "Nb", "Nb", "Nb", "Nb", "Nb", "Nb", "Nb", "Nb", "Nb", "Nb", "Nb", "Te", "Te", "Te", "Te", "Te", "Te", "Cd", "Cd", "Cd", "Cd", "Cd", "Cd", "Te", "Te", "Te", "Te", "Te", "Te", "Zn", "Zn", "Zn", "Zn", "Zn", "Zn", "Te", "Te", "Te", "Te", "Te", "Te", "Cd", "Cd", "Cd", "Cd", "Cd", "Cd", "Te", "Te", "Te", "Te", "Te", "Te", "Zn", "Zn", "Zn", "Zn", "Zn", "Zn", "Te", "Te", "Te", "Te", "Te", "Te", "Cd", "Cd", "Cd", "Cd", "Cd", "Cd", "Te", "Te", "Te", "Te", "Te", "Te", "Zn", "Zn", "Zn", "Zn", "Zn", "Zn", "Te", "Te", "Te", "Te", "Te", "Te", "Cd", "Cd", "Cd", "Cd", "Cd", "Cd", "Te", "Te", "Te", "Te", "Te", "Te", "Zn", "Zn", "Zn", "Zn", "Zn", "Zn", "Te", "Te", "Te", "Te", "Te", "Te", "Pb", "Nb", "Nb", "Nb", "Nb", "Nb", "Nb", "Nb", "Nb", "Nb", "Nb", "Nb", "Nb", "Nb", "Nb", "Nb", "Nb", "Nb", "Pb", "Pb", "Pb", "Pb", "Pb", "Pb", "Nb", "Nb", "Nb", "Nb", "Nb", "Nb", "Nb", "Nb", "Nb", "Nb", "Nb", "Nb", "Nb", "Nb", "Nb", "Nb", "Nb", "Nb", "Pb", "Pb", "Pb", "Pb", "Pb", "Pb", "Nb", "Nb", "Nb", "Nb", "Nb", "Nb", "Nb", "Nb", "Nb", "Nb", "Nb", "Nb", "Nb", "Nb", "Nb", "Nb", "Nb", "Nb"], "cartesian_positions_angstrom": [[6.742, 6.704, -16.715], [2.253, 6.69, -16.71], [0.77, 2.212, -16.647], [8.238, 11.188, -16.633], [3.729, 11.172, -16.624], [5.274, 2.228, -16.64], [8.925, 8.384, -15.681], [0.072, 5.012, -15.686], [2.991, 3.902, -15.669], [6.015, 9.501, -15.653], [5.926, 12.835, -15.592], [3.08, 0.568, -15.593], [6.042, 4.485, -14.861], [2.959, 8.908, -14.846], [4.499, 6.696, -14.85], [0.04, 0.001, -14.783], [7.489, 2.256, -14.636], [1.517, 11.141, -14.607], [7.35, 7.133, -13.818], [1.641, 6.257, -13.816], [1.5, 2.762, -13.792], [7.5, 10.654, -13.781], [4.41, 11.623, -13.722], [4.603, 1.788, -13.732], [5.176, 8.839, -12.999], [3.825, 4.554, -13.006], [0.67, 8.824, -12.931], [8.313, 4.561, -12.938], [6.784, 13.327, -12.914], [2.228, 0.099, -12.91], [2.393, 10.914, -11.321], [6.555, 2.484, -11.29], [6.821, 6.831, -10.979], [2.158, 6.547, -10.975], [6.778, 10.869, -10.932], [2.146, 2.557, -10.93], [4.462, 11.148, -9.344], [0.183, 11.168, -9.38], [4.459, 2.258, -9.336], [8.748, 2.227, -9.363], [4.483, 6.704, -9.326], [0.016, 6.7, -9.119], [0.001, -0.007, -7.872], [8.918, 4.404, -7.802], [8.954, 8.997, -7.805], [4.468, 13.406, -7.842], [4.474, 4.49, -7.824], [4.464, 8.916, -7.826], [6.702, 0.0, -6.376], [6.702, 4.468, -6.376], [6.702, 8.936, -6.376], [2.234, 13.403, -6.376], [2.234, 4.468, -6.376], [2.234, 8.936, -6.376], [6.702, 11.169, -4.653], [6.702, 2.234, -4.653], [6.702, 6.702, -4.653], [2.234, 11.169, -4.653], [2.234, 2.234, -4.653], [2.234, 6.702, -4.653], [0.0, 11.169, -2.929], [8.936, 2.234, -2.929], [0.0, 6.702, -2.929], [4.468, 11.169, -2.929], [4.468, 2.234, -2.929], [4.468, 6.702, -2.929], [0.0, 0.0, -1.464], [8.936, 4.468, -1.464], [8.936, 8.936, -1.464], [4.468, 13.403, -1.464], [4.468, 4.468, -1.464], [4.468, 8.936, -1.464], [6.702, 0.0, 0.0], [6.702, 4.468, 0.0], [6.702, 8.936, 0.0], [2.234, 13.403, 0.0], [2.234, 4.468, 0.0], [2.234, 8.936, 0.0], [6.702, 11.169, 1.724], [6.702, 2.234, 1.724], [6.702, 6.702, 1.724], [2.234, 11.169, 1.724], [2.234, 2.234, 1.724], [2.234, 6.702, 1.724], [0.0, 11.169, 3.447], [8.936, 2.234, 3.447], [0.0, 6.702, 3.447], [4.468, 11.169, 3.447], [4.468, 2.234, 3.447], [4.468, 6.702, 3.447], [0.0, 0.0, 4.912], [8.936, 4.468, 4.912], [8.936, 8.936, 4.912], [4.468, 13.403, 4.912], [4.468, 4.468, 4.912], [4.468, 8.936, 4.912], [6.702, 0.0, 6.376], [6.702, 4.468, 6.376], [6.702, 8.936, 6.376], [2.234, 13.403, 6.376], [2.234, 4.468, 6.376], [2.234, 8.936, 6.376], [6.727, 11.173, 8.005], [6.632, 2.251, 8.097], [6.78, 6.684, 8.121], [2.232, 11.169, 8.097], [2.091, 2.198, 8.161], [2.389, 6.734, 8.153], [4.542, 11.107, 9.743], [8.887, 11.231, 9.776], [4.408, 2.001, 9.829], [0.091, 6.888, 9.861], [8.774, 2.277, 9.942], [4.61, 6.613, 9.968], [5.504, 8.945, 11.095], [7.886, 13.361, 11.235], [8.007, 9.064, 11.254], [5.324, 13.23, 11.282], [0.147, 4.656, 11.435], [4.209, 4.188, 11.439], [4.252, 10.43, 13.297], [7.247, 6.399, 13.357], [2.808, 6.593, 13.374], [6.086, 2.442, 13.351], [1.347, 2.347, 13.346], [8.903, 11.07, 13.349], [3.596, -0.022, 13.63], [6.67, 9.116, 13.947], [6.771, 12.973, 13.967], [3.739, 3.988, 14.16], [0.537, 4.884, 14.209], [0.613, 8.322, 14.23], [0.645, 13.315, 15.078], [5.085, 6.528, 15.252], [2.118, 10.954, 15.242], [3.533, 8.665, 15.28], [8.161, 2.141, 15.273], [6.634, 4.377, 15.301], [5.185, 11.531, 15.847], [5.074, 1.578, 15.9], [8.016, 10.498, 15.965], [8.125, 7.114, 16.04], [2.199, 2.689, 16.041], [2.099, 6.014, 16.109], [5.872, 8.801, 17.004], [7.3, 13.259, 16.961], [2.927, 13.263, 16.984], [4.358, 4.322, 17.09], [8.868, 4.33, 17.124], [1.318, 8.807, 17.119], [0.647, 1.526, 17.94], [3.629, 10.501, 17.932], [6.587, 6.042, 18.011], [0.638, 11.599, 17.942], [3.624, 7.106, 18.009], [6.586, 2.589, 17.944], [6.588, 11.044, 18.865], [0.637, 6.567, 18.943], [3.617, 2.07, 18.893], [8.047, 8.802, 19.006], [2.146, 4.318, 19.013], [5.114, 13.249, 18.95], [8.069, 0.37, 19.847], [2.129, 9.335, 19.908], [5.108, 4.848, 19.92], [2.134, 12.728, 19.863], [5.118, 8.284, 19.901], [8.07, 3.79, 19.913], [4.358, 11.028, 20.838], [7.34, 6.56, 20.868], [1.366, 2.066, 20.827], [8.829, 11.039, 20.838], [2.88, 6.58, 20.864], [5.847, 2.075, 20.835], [6.592, 12.73, 21.799], [0.632, 8.283, 21.814], [3.608, 3.791, 21.772], [6.594, 9.333, 21.816], [0.652, 4.847, 21.788], [3.614, 0.374, 21.797], [3.607, 8.81, 22.75], [6.592, 4.314, 22.702], [0.646, 13.25, 22.734], [5.11, 6.583, 22.81], [8.078, 2.061, 22.79], [2.124, 11.023, 22.822], [5.106, 11.544, 23.717], [8.082, 7.095, 23.722], [2.137, 2.604, 23.692], [8.086, 10.506, 23.722], [2.108, 6.041, 23.709], [5.109, 1.55, 23.705]]}, "structure_relaxed_in_r2scan": {"lattice_angstrom": [[8.936, 0.0, 0.0], [0.0, 13.403, 0.0], [-2.376, -2.384, 41.275]], "species": ["Pb", "Pb", "Pb", "Pb", "Pb", "Pb", "Nb", "Nb", "Nb", "Nb", "Nb", "Nb", "Nb", "Nb", "Nb", "Nb", "Nb", "Nb", "Nb", "Nb", "Nb", "Nb", "Nb", "Nb", "Te", "Te", "Te", "Te", "Te", "Te", "Cd", "Cd", "Cd", "Cd", "Cd", "Cd", "Te", "Te", "Te", "Te", "Te", "Te", "Zn", "Zn", "Zn", "Zn", "Zn", "Zn", "Te", "Te", "Te", "Te", "Te", "Te", "Cd", "Cd", "Cd", "Cd", "Cd", "Cd", "Te", "Te", "Te", "Te", "Te", "Te", "Zn", "Zn", "Zn", "Zn", "Zn", "Zn", "Te", "Te", "Te", "Te", "Te", "Te", "Cd", "Cd", "Cd", "Cd", "Cd", "Cd", "Te", "Te", "Te", "Te", "Te", "Te", "Zn", "Zn", "Zn", "Zn", "Zn", "Zn", "Te", "Te", "Te", "Te", "Te", "Te", "Cd", "Cd", "Cd", "Cd", "Cd", "Cd", "Te", "Te", "Te", "Te", "Te", "Te", "Zn", "Zn", "Zn", "Zn", "Zn", "Zn", "Te", "Te", "Te", "Te", "Te", "Te", "Pb", "Nb", "Nb", "Nb", "Nb", "Nb", "Nb", "Nb", "Nb", "Nb", "Nb", "Nb", "Nb", "Nb", "Nb", "Nb", "Nb", "Nb", "Pb", "Pb", "Pb", "Pb", "Pb", "Pb", "Nb", "Nb", "Nb", "Nb", "Nb", "Nb", "Nb", "Nb", "Nb", "Nb", "Nb", "Nb", "Nb", "Nb", "Nb", "Nb", "Nb", "Nb", "Pb", "Pb", "Pb", "Pb", "Pb", "Pb", "Nb", "Nb", "Nb", "Nb", "Nb", "Nb", "Nb", "Nb", "Nb", "Nb", "Nb", "Nb", "Nb", "Nb", "Nb", "Nb", "Nb", "Nb"], "cartesian_positions_angstrom": [[6.744, 6.7, -16.693], [2.254, 6.697, -16.686], [0.788, 2.22, -16.648], [8.223, 11.187, -16.634], [3.756, 11.175, -16.614], [5.256, 2.228, -16.635], [8.9, 8.387, -15.654], [0.099, 5.01, -15.661], [2.973, 3.911, -15.649], [6.036, 9.489, -15.637], [5.921, 12.852, -15.594], [3.087, 0.558, -15.596], [6.021, 4.473, -14.828], [2.984, 8.925, -14.813], [4.5, 6.696, -14.824], [0.042, 0.001, -14.812], [7.497, 2.261, -14.707], [1.512, 11.141, -14.684], [7.384, 7.105, -13.818], [1.612, 6.28, -13.816], [1.526, 2.758, -13.801], [7.482, 10.642, -13.794], [4.453, 11.621, -13.723], [4.577, 1.79, -13.736], [5.239, 8.831, -12.958], [3.766, 4.554, -12.966], [0.65, 8.848, -12.91], [8.343, 4.532, -12.918], [6.793, 13.36, -12.922], [2.233, 0.065, -12.915], [2.453, 10.885, -11.401], [6.493, 2.512, -11.367], [6.771, 6.805, -10.986], [2.193, 6.568, -10.981], [6.808, 10.93, -10.943], [2.104, 2.504, -10.937], [4.477, 11.148, -9.347], [0.225, 11.17, -9.394], [4.44, 2.257, -9.341], [8.703, 2.231, -9.373], [4.48, 6.701, -9.296], [0.01, 6.701, -9.159], [-0.0, -0.008, -7.879], [8.92, 4.404, -7.819], [8.95, 9.002, -7.825], [4.467, 13.406, -7.846], [4.472, 4.473, -7.823], [4.464, 8.93, -7.824], [6.702, 0.0, -6.376], [6.702, 4.468, -6.376], [6.702, 8.936, -6.376], [2.234, 13.403, -6.376], [2.234, 4.468, -6.376], [2.234, 8.936, -6.376], [6.702, 11.169, -4.653], [6.702, 2.234, -4.653], [6.702, 6.702, -4.653], [2.234, 11.169, -4.653], [2.234, 2.234, -4.653], [2.234, 6.702, -4.653], [0.0, 11.169, -2.929], [8.936, 2.234, -2.929], [0.0, 6.702, -2.929], [4.468, 11.169, -2.929], [4.468, 2.234, -2.929], [4.468, 6.702, -2.929], [0.0, 0.0, -1.464], [8.936, 4.468, -1.464], [8.936, 8.936, -1.464], [4.468, 13.403, -1.464], [4.468, 4.468, -1.464], [4.468, 8.936, -1.464], [6.702, 0.0, 0.0], [6.702, 4.468, 0.0], [6.702, 8.936, 0.0], [2.234, 13.403, 0.0], [2.234, 4.468, 0.0], [2.234, 8.936, 0.0], [6.702, 11.169, 1.724], [6.702, 2.234, 1.724], [6.702, 6.702, 1.724], [2.234, 11.169, 1.724], [2.234, 2.234, 1.724], [2.234, 6.702, 1.724], [0.0, 11.169, 3.447], [8.936, 2.234, 3.447], [0.0, 6.702, 3.447], [4.468, 11.169, 3.447], [4.468, 2.234, 3.447], [4.468, 6.702, 3.447], [0.0, 0.0, 4.912], [8.936, 4.468, 4.912], [8.936, 8.936, 4.912], [4.468, 13.403, 4.912], [4.468, 4.468, 4.912], [4.468, 8.936, 4.912], [6.702, 0.0, 6.376], [6.702, 4.468, 6.376], [6.702, 8.936, 6.376], [2.234, 13.403, 6.376], [2.234, 4.468, 6.376], [2.234, 8.936, 6.376], [6.738, 11.176, 8.026], [6.606, 2.252, 8.105], [6.772, 6.684, 8.131], [2.235, 11.17, 8.104], [2.085, 2.201, 8.162], [2.383, 6.73, 8.162], [4.544, 11.123, 9.746], [8.9, 11.202, 9.796], [4.387, 2.039, 9.84], [0.084, 6.829, 9.879], [8.757, 2.251, 9.941], [4.605, 6.623, 9.972], [5.514, 8.966, 11.122], [7.839, 13.321, 11.222], [8.03, 9.011, 11.31], [5.293, 13.248, 11.32], [0.112, 4.591, 11.42], [4.233, 4.212, 11.442], [4.292, 10.499, 13.302], [7.282, 6.442, 13.369], [2.772, 6.578, 13.341], [6.059, 2.445, 13.362], [1.33, 2.422, 13.278], [8.874, 11.052, 13.352], [3.528, 0.059, 13.713], [6.637, 9.153, 13.918], [6.745, 12.906, 13.967], [3.726, 4.006, 14.173], [0.528, 4.9, 14.218], [0.652, 8.292, 14.24], [0.64, 13.283, 15.067], [5.077, 6.513, 15.224], [2.11, 10.95, 15.221], [3.537, 8.673, 15.257], [8.175, 2.122, 15.237], [6.646, 4.399, 15.3], [5.192, 11.542, 15.863], [5.055, 1.601, 15.915], [8.014, 10.496, 15.953], [8.138, 7.107, 16.063], [2.236, 2.66, 15.993], [2.095, 6.032, 16.098], [5.879, 8.804, 16.981], [7.298, 13.265, 16.96], [2.926, 13.24, 17.01], [4.353, 4.331, 17.097], [8.892, 4.317, 17.111], [1.322, 8.804, 17.11], [0.676, 1.503, 17.914], [3.63, 10.495, 17.922], [6.59, 6.046, 17.982], [0.635, 11.594, 17.922], [3.634, 7.106, 17.98], [6.596, 2.614, 17.927], [6.586, 11.041, 18.827], [0.635, 6.572, 18.927], [3.629, 2.066, 18.853], [8.05, 8.794, 18.991], [2.15, 4.319, 19.025], [5.125, 13.249, 18.956], [8.079, 0.358, 19.84], [2.14, 9.324, 19.907], [5.133, 4.831, 19.915], [2.119, 12.722, 19.848], [5.114, 8.292, 19.878], [8.084, 3.804, 19.913], [4.361, 11.034, 20.825], [7.342, 6.57, 20.861], [1.376, 2.058, 20.811], [8.826, 11.027, 20.821], [2.886, 6.575, 20.853], [5.853, 2.068, 20.827], [6.595, 12.728, 21.779], [0.632, 8.29, 21.8], [3.611, 3.795, 21.752], [6.588, 9.327, 21.789], [0.646, 4.831, 21.771], [3.621, 0.364, 21.775], [3.611, 8.81, 22.704], [6.595, 4.311, 22.66], [0.646, 13.247, 22.688], [5.113, 6.574, 22.808], [8.085, 2.062, 22.784], [2.123, 11.02, 22.803], [5.12, 11.548, 23.712], [8.099, 7.088, 23.732], [2.146, 2.597, 23.692], [8.079, 10.49, 23.715], [2.101, 6.029, 23.709], [5.097, 1.552, 23.712]]}}], "notes_on_the_results": {"notes": ["in cell 1 the two interfaces together are rich in the semiconductor's anions, as the search could choose among a face's endings and add atoms; a real contact with fewer to draw on could have another barrier", "the search could add or remove atoms at the chemical potentials given, as if from a reservoir, and the interface energy includes what that gained; had the two crystals been their only source, with pure elements left over or the alloy's proportions shifted, the same cells would give 0.73 J/m², or less if those elements reacted in turn", "along (001) this ordered alloy is a stack of pure planes, and the search tried only three of each face's four endings, so which parent compound's layer meets the contact, and a surplus of up to a plane, may come from that limit or from only a slight preference"]}, "run_times": ["structure search with the learned potential PET-MAD, 2 runs (150 to 192 atoms): 827 to 858 s each on 16 vCPUs (Intel Xeon).", "r²SCAN relaxation in our DFT code (192 atoms): 178 s on 60 vCPUs (AMD EPYC).", "r²SCAN single point in our DFT code (192 atoms): 429 s on 60 vCPUs (AMD EPYC)."]}